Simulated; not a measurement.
{"film": "amorphous In–Ga–Zn oxide (In:Ga:Zn = 1:2:1)", "defect": "one added H", "method": "Plane-wave PAW DFT in VASP 6.6.1, with the potentials In_d, Ga_d_GW, Zn, O and H, at 450 eV, in a periodic amorphous cell of about 72 metal atoms, made self-consistent at the one k-point (¼, ¼, ¼). Each run begins with a rough one in PBEsol, which in a charged cell gives a BRMIX warning, as it starts from neutral atoms. Every run is a single point at a structure that r²SCAN relaxed in our DFT code, in a cell that a learned potential had quenched. A defect's structure is a minimum from a search about one site. It needn't be the lowest there, nor its charge the stable one. The cell has one defect for about 100 O, and a uniform background cancels any charge. Its O are matched to the perfect film's by the least movement, which also names any vacant site, and a distance from the defect is from the nearest of that site and its H. r²SCAN and LAK are meta-GGAs, and HSE06 is a screened hybrid. A shift is a core electron's binding energy, as XPS sees it, less its element's mean in the perfect cell. An initial-state shift has no hole, and is that of the depth of r²SCAN's 1s level, for the metals too. A shift with the hole comes from the cost in total energy of taking an electron from one atom's O 1s, In 3d, Ga 2p or Zn 2p shell and out of the cell, while the valence electrons relax, without spin, and the atoms and the other core electrons are held. That cost less the 1s level's depth is set against its mean over eight O, or two atoms of that metal, drawn at random from the perfect cell, and the difference is added to the initial-state shift. A defect's cell is aligned with the perfect one on the levels of the half of the atoms that lie furthest from the defect. The atoms described are any hydroxyl's O, the nearest metal to any H on metal and, where electrons are trapped, the nearby metal or pair of metals whose spheres gain most s electrons in r²SCAN. Beside an H, those must also match the metals that hold the electrons in our DFT code. If that leaves no O or no metal, the most changed one is added, which is that within 4 Å whose 1s level the defect moves most, up or down. In, Ga and Zn count as bonded to O within 2.65, 2.35 and 2.5 Å, and to H within 2.45, 2.2 and 2.25, and H to O within 1.3.", "film's_making": "The film is modelled by 8 cubic, periodic and stoichiometric cells of 171 atoms, with no surface and no hydrogen of their own. A learned potential cooled each from a melt, at 10 K/ps from 1,900 to 700 K, at no pressure. r²SCAN relaxed the cells to zero pressure, though a cube keeps a shear stress of about 1 GPa, and aged them: it put a vacancy (neutral, and +2) or a proton at each O, or a hydride beside each metal atom, relaxed, undid that and relaxed again, and kept any form that was over 0.04 eV lower with no O–O or metal–metal bond. A wider search can still find lower ones. A sputtered or ALD film isn't made so, and its structure may differ.", "known_errors": "An initial-state shift can have the wrong sign beside a defect: in our first 450 or so defects, r²SCAN's hole added 0.4 to 1.0 eV at a hydroxyl, and took 0.3 to 1.0 eV from a metal with trapped electrons, 0.2 ± 0.1 from a hydride's metal and 0.1 ± 0.2 from an O beside a vacancy. Beside a charged defect that was alone, with no free carriers, the shifts would be roughly 0.2 eV higher for each positive charge and lower for each negative one, which can be 100% of them, and that isn't added. The few drawn atoms leave the zero of the shifts with a hole unsure by about 0.04 eV, or 8% of a shift of 0.5 eV. In five defects' cells, a cutoff of 600 eV or four k-points moved r²SCAN's shifts by at most 0.01 eV, or 2% of their mean size. Between gases, such shifts were within about 5% of those of PySCF with all electrons, though each metal had only two or three gases. No larger cell was tried, and no second code has repeated a film.", "lab_check": "Against hydroxyls' measured O 1s shifts in eight crystalline hydroxides and oxyhydroxides, r²SCAN's were 14% (0.16 eV) off on average, mostly too small, which passes our bar of 25%. LAK's and HSE06's were 12% off. In amorphous InGaZnO₄, ZnGa₂O₄ and ZnAl₂O₄, seven separations of O 1s from a metal's line, less the same in that metal's own oxide, were 92% (0.23 eV) off in r²SCAN, which misses that bar, though the sources themselves scatter by 0.1 to 0.3 eV. The shifts of metal–metal bonds in GaSe and InSe had the right sign and were 33% too small, but are too few for a test. No shift at a vacancy or a hydride was checked.", "series": "XPS shifts: added H atoms in amorphous In–Ga–Zn oxide (In:Ga:Zn = 1:2:1)", "cell": {"name": "cell 4, site 139", "atoms_with_no_defect": "In18 Ga36 Zn18 O99", "side_Å": 12.97, "film's_density_g/cm³": 5.66}, "charge": "−1", "hydrogen_is": "H on metal", "atoms_within_4_Å_of_the_defect_or_described_below,_by_their_numbers_in_this_cell,_xyz_in_Å": "H 171: 0.00 0.00 0.00; Zn 71: 1.36 0.46 -0.57; Ga 30: -1.64 1.22 0.20; O 129: -2.38 -0.37 -0.34; O 139: -0.77 1.20 1.98; O 153: -1.14 2.17 -1.35; O 115: 2.18 -1.79 -0.87; O 83: 1.57 2.56 -0.37; O 127: 2.00 0.46 -2.53; In 10: -2.41 -2.25 0.54; Zn 54: 1.19 -3.20 0.07; O 104: 3.35 0.66 0.06; O 95: -0.77 -3.36 -0.26; Ga 45: 0.43 2.62 2.25; O 147: -1.93 -1.59 2.53; Ga 42: 0.05 3.50 -0.70; Ga 47: 1.94 -1.42 -2.69; Ga 29: -1.39 0.11 3.35; O 75: 0.15 -1.85 -3.14; O 109: 2.15 1.96 2.52; Ga 48: -3.31 -0.55 -1.93; O 76: -3.13 2.19 0.68; Zn 55: -0.98 -3.08 -2.22; O 94: -0.45 3.80 1.07", "about_this_form": ["This form came from a search for H on metal, which usually isn't the lowest at this charge: in r²SCAN a hydroxyl beside a metal–metal bond is often lower.", "The film doesn't go back once this defect is undone, so its changes include a lasting rearrangement."], "atoms": [{"line": "O 1s of atom 127", "is": "the most changed O within 4 Å", "neighbours_(and_how_many_O_each_metal_has)": "Ga at 1.89 Å (4 O), Zn at 2.06 Å (4 O), In at 2.11 Å (5 O), In at 2.54 Å (6 O)", "from_the_defect_Å": 3.25, "in_the_perfect_film": "Ga at 1.86 Å (4 O), Zn at 2.06 Å (4 O), In at 2.12 Å (6 O)", "moved_from_there_Å": 0.18, "initial-state_shift_in_r²SCAN_eV": 0.1, "of_which_the_change_from_the_perfect_film_eV": 0.53, "shift_with_the_hole_eV": {"r²SCAN": 0.02, "LAK": 0.02, "HSE06": 0.0}}, {"line": "Zn 2p of atom 71", "is": "the nearest metal to an H on metal", "neighbours": "O at 2.06, 2.10, 2.12 and 2.41 Å; H at 1.55 Å; nearest metal In at 2.88 Å", "from_the_defect_Å": 1.55, "in_the_perfect_film": "O at 1.90, 1.95, 2.06 and 2.08 Å; nearest metal Ga at 2.73 Å", "moved_from_there_Å": 0.22, "initial-state_shift_in_r²SCAN_eV": 0.47, "of_which_the_change_from_the_perfect_film_eV": 0.31, "shift_with_the_hole_eV": {"r²SCAN": 0.2, "LAK": 0.25, "HSE06": 0.14}}], "other_atoms_within_4_Å": {"columns": "the atom (and its neighbours), its distance from the defect in Å, its initial-state shift in r²SCAN, and the change in that from the perfect film, in eV", "rows": ["Ga 30 (4 O and 1 H, was 5 O) 2.06 0.04 0.34", "O 129 (InGa2) 2.43 -0.03 -0.05", "O 139 (Ga3) 2.44 0.56 0.41", "O 153 (Ga3, was Ga2Zn) 2.80 -0.13 0.02", "O 115 (GaZn3, was GaZn2) 2.95 -0.08 0.17", "O 83 (InGaZn, was InGa2) 3.03 -0.32 -0.14", "In 10 (6 O) 3.34 0.03 0.11", "Zn 54 (4 O) 3.41 0.36 0.25", "O 104 (InGaZn2) 3.42 0.34 -0.17", "O 95 (In2Zn2) 3.46 0.08 0.04", "Ga 45 (4 O) 3.48 0.46 0.23", "O 147 (In2GaZn) 3.56 0.40 -0.01", "Ga 42 (4 O) 3.57 -0.14 0.13", "Ga 47 (4 O) 3.60 -0.06 0.20", "Ga 29 (4 O) 3.63 0.53 0.21", "O 75 (Ga2Zn) 3.64 0.31 0.09", "O 109 (Ga2Zn) 3.85 0.74 0.25", "Ga 48 (5 O) 3.87 -0.04 -0.10", "O 76 (GaZn2) 3.88 -0.69 -0.14", "Zn 55 (4 O) 3.92 0.10 0.03", "O 94 (Ga3) 3.97 0.40 0.13"]}, "initial-state_shifts_in_r²SCAN_of_the_cell's_99_O": {"mean_change_from_the_perfect_film_of_the_13_within_4_Å_eV": 0.09, "greatest_eV": {"here": 0.74, "at_the_same_sites_in_the_perfect_film": 0.71}, "number_over_+0.8_eV": {"here": 0, "at_the_same_sites_in_the_perfect_film": 0}}, "rough_addition_to_the_shifts_beside_the_defect_if_it_were_alone,_with_no_background_or_free_carriers,_as_a_point_charge_in_the_film's_calculated_static_permittivity_eV": -0.21, "mean_seconds_for_one_hole_on_16_vCPUs,_with_the_last_two_starting_from_r²SCAN's_orbitals": {"the start in PBEsol": 262, "r²SCAN": 404, "LAK": 438, "HSE06": 2767}, "run_times": ["r²SCAN ground state, with core levels and field gradients, in VASP, 2 runs (171 to 172 atoms): 696 to 1,137 s each on 16 vCPUs (AMD EPYC).", "single points with a core hole in r²SCAN, then LAK, then HSE06, in VASP, 2 runs (172 atoms): 2,632 to 5,111 s each on 16 vCPUs (AMD EPYC).", "LAK ground state, with core levels and field gradients, in VASP (172 atoms): 843 s on 16 vCPUs (AMD EPYC).", "HSE06 ground state, with core levels and field gradients, in VASP (172 atoms): 2,795 s on 16 vCPUs (Intel Xeon)."]}